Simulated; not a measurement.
{"formula": "Sc6RhIn2", "space_group": "P-62m", "property": "relaxed structure and formation energy", "method": {"name": "r²SCAN", "program": "dft", "known_error": "On alloys and other crystals with few anions or none in our tests, it missed measured formation enthalpies by 0.05 eV per atom and volumes by 1.5% on average. Its competing phases and elements may have used any of our builds. Put on one zero, their energies agreed within 0.13 meV per atom in nine of ten, but about one magnetic run in fifty ended in another state."}, "notes": ["A learned potential took the relaxation's first steps, and DFT finished it. No distortion of lower symmetry was looked for, except any that an order of spins or orbitals brings, so the crystal may be unstable against one.", "The hull is built from a list of measured and predicted phases of these elements, in the same method. Most of those were relaxed by a learned potential and then loosely by DFT, which in a few left the potential's cell as it was.", "In our tests the cohesive energies of 22 transition metals missed by 0.4 eV per atom on average, and a compound carries its elements' errors in proportion.", "The states at the Fermi level are averaged over about 0.1 eV.", "A label such as Sc1 counts that element's sites, in the structure's order.", "The formation energy is relative to hcp Sc (ferromagnetic in r²SCAN, unlike the real metal; the moments lower that metal by about 40 meV per Sc atom), fcc Rh and tetragonal In.", "Our list of phases has no other structure of this formula, so none was compared.", "r²SCAN can give a metal moments that are too large, or that the real one lacks, and can choose the wrong order."], "values": {"formation_energy_eV_per_atom": -0.545, "energy_above_hull_meV_per_atom": 26, "cohesive_energy_eV_per_atom": 4.37, "band_gap_eV": 0.0, "states_at_fermi_level_per_eV_per_atom": 0.64, "unenhanced_sommerfeld_coefficient_mJ_per_K2_per_mol_of_atoms": 1.52, "density_g_per_cm3": 4.91, "volume_Å3_per_atom": 22.62, "magnetic_order": "ferromagnetic", "kind_of_order_is_decided_in_this_method": true, "net_moment_μB_per_formula_unit": 2.51, "dimensions_of_bonding": 3, "is_polar": false, "nearest_neighbours_Å": {"Sc–Rh": 2.66, "Sc–In": 3.07}, "neighbours": {"Sc1": "4 In at 3.07 Å, 1 Rh at 3.19 Å and 8 Sc (4 at 3.30, 2 at 3.46 and 2 at 3.53 Å)", "Sc2": "2 Rh at 2.66 Å (83° apart), 2 In at 3.15 Å and 10 Sc at 3.30 to 3.53 Å", "Rh": "9 Sc (6 at 2.66 and 3 at 3.19 Å)", "In": "9 Sc (6 at 3.07 and 3 at 3.15 Å) and 2 In at 3.53 Å"}, "shortest_distances_of_other_pairs_Å": {"Rh–Rh": 3.53}, "lowest_mixture_of_other_formulas": [{"formula": "Sc8RhIn3", "space_group": "P6_3mc", "share_of_atoms": 0.667, "formation_energy_eV_per_atom": -0.551, "structure_is_by_analogy": true}, {"formula": "Sc3In", "space_group": "P6_3/mmc", "share_of_atoms": 0.222, "formation_energy_eV_per_atom": -0.382, "structure_is_from": "the Materials Project"}, {"formula": "ScRh", "space_group": "Pm-3m", "share_of_atoms": 0.111, "formation_energy_eV_per_atom": -1.075, "structure_is_from": "the Materials Project"}], "energy_above_that_mixture_meV_per_atom": 26}, "structure": {"cell": {"a": 8.166, "c": 3.525}, "sites": [["Sc", "3f", 0.3911, 0, 0], ["Sc", "3g", 0.7561, 0, 0.5], ["Rh", "1a", 0, 0, 0], ["In", "2d", "1/3", "2/3", 0.5]], "relaxed_in": "r²SCAN", "before_relaxation": {"source": "a calculated one from the Alexandria database", "space_group": "P-62m", "cell": {"a": 8.136, "c": 3.557}, "sites": [["Sc", "3f", 0.3848, 0, 0], ["Sc", "3g", 0.7529, 0, 0.5], ["Rh", "1a", 0, 0, 0], ["In", "2d", "1/3", "2/3", 0.5]]}}, "run_times": {"relaxation_and_ground_state": ["The learned potential PET-MAD, first guess at the structure, which DFT may not use (9 atoms): 16 s on 4 vCPUs (AMD EPYC).", "r²SCAN single point, 8 runs (9 atoms): from 11 s (275 k-points, light settings) to 64 s (504 k-points, spin-polarised) on 4 vCPUs (AMD EPYC), summing to 4.9 min.", "r²SCAN single point, 6 runs (spin-polarised): from 46 s (36 atoms, 75 k-points, light settings) to 2.8 min (18 atoms, 216 k-points, light settings) on 16 vCPUs (AMD EPYC), summing to 8.1 min.", "r²SCAN relaxation, 2 runs (spin-polarised): 21 s (9 atoms, 275 k-points, 4 steps) and 91 s (18 atoms, 96 k-points, 6 steps) on 16 vCPUs (AMD EPYC).", "r²SCAN single point with band energies (9 atoms, 504 k-points, bands at 118 k-points, spin-polarised): 32 s on 16 vCPUs (AMD EPYC).", "Together these used 3.2 vCPU-hours."]}}